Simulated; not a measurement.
{"formula": "C18H10F6", "space_group": "P-1", "property": "Bader charges", "method": {"name": "r²SCAN+rVV10, with Bader's analysis of the density", "program": "our DFT code", "known_error": "In our tests on over 100 crystals, our DFT code's and VASP's mean charges of an element differed by 0.01 e in the median, and by about 0.3 e at most, in perchlorates, where our DFT code's match a calculation with all the electrons."}, "notes": ["Sites are numbered by element in the order of the structure's list, and are given only where an element's atoms differ by 0.05 e or more.", "A Bader charge is not an oxidation state: in a salt it's usually smaller, and in an alloy it also counts how the atoms share the space.", "Our own script averages the atoms' charges, and gives any maximum of the density on a bond between two like atoms of a non-metal or metalloid to those atoms."], "caution": "The crystal's structure or ground state is in some doubt; see the notes after the results.", "values": {"mean_charges_e": {"C": 0.18, "H": 0.09, "F": -0.69}, "charges_of_unlike_sites_e": {"C1": 0.05, "C2": 0.07, "C3": 0.5, "C4": -0.04, "C5": 0.49, "C6": 0.52, "C7": 0.08, "C8": 0.0, "C9": -0.03, "H1": 0.05, "H2": 0.12, "H3": 0.04, "H4": 0.09, "H5": 0.13}, "mean_basin_volumes_Å3": {"C": 9.8, "H": 6.2, "F": 15.6}}, "structure": {"cell": {"a": 6.863, "b": 6.958, "c": 7.226, "alpha": 87.67, "beta": 79.6, "gamma": 78.7}, "sites": [["C", "2i", 0.0207, 0.3215, 0.2956], ["C", "2i", 0.0241, 0.2357, 0.9674], ["C", "2i", 0.1197, 0.2524, 0.1204], ["C", "2i", 0.1208, 0.1563, 0.785], ["C", "2i", 0.1866, 0.7019, 0.9921], ["C", "2i", 0.1869, 0.6207, 0.6799], ["C", "2i", 0.2956, 0.6294, 0.8218], ["C", "2i", 0.3215, 0.1106, 0.7153], ["C", "2i", 0.3997, 0.023, 0.5359], ["H", "2i", 0.0174, 0.1291, 0.696], ["H", "2i", 0.104, 0.3317, 0.4072], ["H", "2i", 0.2932, 0.9892, 0.4529], ["H", "2i", 0.431, 0.1391, 0.7963], ["H", "2i", 0.4579, 0.5846, 0.7997], ["F", "2i", 0.2865, 0.5544, 0.5103], ["F", "2i", 0.2899, 0.7146, 0.1314], ["F", "2i", 0.3213, 0.195, 0.0985]], "relaxed_in": "r²SCAN+rVV10", "starting_structure": "a measured one from the Crystallography Open Database"}, "ground_state": {"method": "r²SCAN+rVV10", "program": "our DFT code", "energy_above_hull_meV_per_atom": 291, "magnetic_order": "none"}, "notes_on_the_results": {"notes": ["The remaining notes are on the crystal's structure and ground state.", "Its volume ends 6% smaller than in the measured structure from which it began. The calculation leaves out thermal and zero-point expansion.", "In our tests on crystals of molecules, so narrow a gap in r²SCAN+rVV10 was typically 25 to 40% narrower than HSE06's, which may itself be too narrow."]}, "run_times": {"this_property": ["Our DFT code, r²SCAN+rVV10 single point with Bader charges (34 atoms, 140 k-points): 19 s on 16 vCPUs (AMD EPYC)."]}}